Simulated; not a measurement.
{"formula": "Ca4Al3CrSiBO14", "space_group": "P1", "property": "magnetic ground state among collinear orders", "method": {"name": "r²SCAN+U (U = 1 eV on Cr)", "program": "dft", "known_error": "On oxides and halides with a U in our tests, it told rightly whether a magnet has a net moment or is an antiferromagnet in 158 of 184, missed measured ordered moments by 0.3 μB on average, and gave an order to 10 of 11 that really have none. Its competing phases and elements may have used one too. Put on one zero, their energies agreed within 0.13 meV per atom in nine of ten, but about one magnetic run in fifty ended in another state."}, "notes": ["The moments are spins alone, and a site's is that within a sphere whose radius is about 0.4 of its atom's shortest bond.", "In our tests on oxides, the gap in r²SCAN with a U missed measured ones by 0.5 eV on average, and was about as often too wide as too narrow."], "caution": "Some of these results are doubtful; see the notes after them.", "structure": {"cell": {"a": 4.993, "b": 7.606, "c": 7.633, "alpha": 89.37, "beta": 88.82, "gamma": 90.07}, "sites": [["Ca", "1a", 0, 0, 0], ["Ca", "1a", -0.001, 0.823, 0.5316], ["Ca", "1a", 0.0293, 0.5119, 0.8642], ["Ca", "1a", 0.9873, 0.3229, 0.3255], ["Al", "1a", 0.4678, 0.2997, 0.0371], ["Al", "1a", 0.5032, 0.1399, 0.683], ["Al", "1a", 0.509, 0.6645, 0.1741], ["Cr", "1a", 0.5453, 0.5169, 0.5474], ["Si", "1a", 0.4488, 0.0108, 0.3258], ["B", "1a", 0.5637, 0.8014, 0.8301], ["O", "1a", 0.2056, 0.5199, 0.5446], ["O", "1a", 0.2804, 0.8043, 0.8314], ["O", "1a", 0.3072, 0.492, 0.1086], ["O", "1a", 0.3021, 0.0642, 0.512], ["O", "1a", 0.3105, 0.2431, 0.8431], ["O", "1a", 0.308, 0.8237, 0.2784], ["O", "1a", 0.3219, 0.1471, 0.1849], ["O", "1a", 0.6854, 0.6574, 0.7069], ["O", "1a", 0.6962, 0.7568, 0.9997], ["O", "1a", 0.7013, 0.9667, 0.7616], ["O", "1a", 0.7008, 0.3077, 0.5795], ["O", "1a", 0.716, 0.5866, 0.3465], ["O", "1a", 0.7687, 0.0105, 0.3266], ["O", "1a", 0.8097, 0.2994, 0.0411]], "relaxed_in": "r²SCAN+U (U = 1 eV on Cr)", "starting_structure": "a calculated one from the Materials Project"}, "values": {"magnetic_order": "ferromagnetic", "kind_of_order_is_decided_in_this_method": false, "net_moment_μB_per_formula_unit": 2.0, "magnetisation_T": 0.08, "site_moments_μB": {"Cr": 1.47}, "list_of_orders": [{"order": "spins opposed in all of the Cr–Cr pairs at 4.99 Å, none at 7.61 Å and none at 7.63 Å", "energy_meV_per_magnetic_atom": -0.2}, {"order": "spins opposed in all of the Cr–Cr pairs at 4.99 Å, none at 7.61 Å and all at 7.63 Å", "energy_meV_per_magnetic_atom": -0.2}, {"order": "spins opposed in all of the Cr–Cr pairs at 4.99 Å, all at 7.61 Å and all at 7.63 Å", "energy_meV_per_magnetic_atom": -0.2}, {"order": "spins opposed in all of the Cr–Cr pairs at 4.99 Å, all at 7.61 Å and none at 7.63 Å", "energy_meV_per_magnetic_atom": -0.2}, {"order": "parallel spins", "energy_meV_per_magnetic_atom": 0}]}, "ground_state": {"method": "r²SCAN+U", "program": "dft", "energy_above_hull_meV_per_atom": 42}, "notes_on_the_results": {"notes": ["By their coarse meshes of k-points, the list's energies can be several meV off.", "The lowest orders that were compared lie within 1 meV per magnetic atom of each other, so in this method the crystal would order only below about 10 K, if at all, unless other pairs of spins couple more strongly.", "The magnetic order is undecided, since the lowest states are too close to rank with confidence. One of them has opposed spins and no net moment, and the values are for another.", "No state is clearly lower than this one, of those found from nine collinear starts. The list's distances and energies, per Cr, are from rougher runs with fewer k-points, on the structure relaxed from parallel spins. With the full k-points, and relaxed only where that promised a gain, the best other state lies 0.2 meV per Cr lower. That is so slight that parallel spins are shown by convention. The gap depends on the order: in r²SCAN+U and on the same k-points, another state, with opposed spins and no net moment, has a gap that is 0.16 eV wider. The list leaves out further states, from 0.0 up.", "The electrons with a U may settle in several states, and this is the lowest that a search found in this cell."]}}